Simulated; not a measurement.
{"formula": "KBr", "space_group": "Fm-3m", "property": "the elastic constants, and the bulk, shear and Young's moduli, in a hybrid", "method": {"name": "small strains in a hybrid, starting from the crystal as relaxed in r²SCAN0", "program": "dft", "run_in": "r²SCAN0", "as_run": ["The DFT code strained the relaxed crystal in r²SCAN0. Its stresses are corrected for a coarse k-mesh by runs of r²SCAN."], "in_general": "The crystal is strained slightly along each independent direction, in the hybrid that relaxed it and its own magnetic order. Each cell's atoms are relaxed on a coarse k-mesh, and r²SCAN's change of stress on a fine one corrects for that, except in a magnetic or correlated insulator, or where a strain nearly closes r²SCAN's gap. The moduli are Hill's means at 0 K. The DFT code relaxes the crystal and each strained cell's atoms, and gives the stresses. Our own scripts combine them and fit the constants."}, "notes": ["The DFT code strained the relaxed crystal in r²SCAN0. Its stresses are corrected for a coarse k-mesh by runs of r²SCAN."], "caution": "Some of these results are doubtful; see the notes after them.", "values": {"bulk_modulus_in_GPa": 16, "shear_modulus_in_GPa": 9, "Young's_modulus_in_GPa": 22}, "structure": {"cell": {"a": 6.598}, "sites": [["K", "4a", 0, 0, 0], ["Br", "4b", 0.5, 0.5, 0.5]], "relaxed_in": "r²SCAN0", "starting_structure": "a measured one from the Crystallography Open Database"}, "notes_on_the_results": {"notes": ["Elastic constants in GPa (atoms relaxed under strains of about 1%): C₁₁ = 38.9, C₁₂ = 4.7, C₄₄ = 5.4.", "A polycrystal, by Hill's mean: bulk modulus 16.1 GPa, shear modulus 8.8 GPa, Young's modulus 22.3 GPa, Poisson's ratio 0.27. The crystal is so anisotropic that the mean is only a rough guide, since Reuss's and Voigt's bounds put the shear modulus between 7.5 and 10.1 GPa.", "Held at the hybrid's lattice and not its own, and with its atoms relaxed, r²SCAN gives a bulk modulus of 16.3 GPa and a shear modulus of 8.8 GPa."]}, "run_times": {"this_calculation": ["r²SCAN relaxation in a fixed cell for the elastic constants, 3 runs (2 atoms, 7×7×7 k-mesh, 1 step): 2 s each on 4 vCPUs (AMD EPYC), summing to 6 s.", "r²SCAN0 relaxation in a fixed cell for the elastic constants, 2 runs (2 atoms, 4×4×4 k-mesh, 1 step): 5 to 6 s each on 16 vCPUs (AMD EPYC).", "r²SCAN single point for the elastic constants, 4 runs (2 atoms): from 1 s (4×4×4 k-mesh) to 2 s (7×7×7 k-mesh) on 4 vCPUs (AMD EPYC), summing to 6 s.", "Together these used 3.7 vCPU-minutes."]}}